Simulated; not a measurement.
{"formula": "ThCrB4", "space_group": "Pbam", "property": "plasma frequency and Fermi velocity", "method": {"name": "r²SCAN", "program": "The DFT code and BoltzTraP2 26.3.1", "known_error": "In our tests on 28 metals, its plasma frequencies missed the measured ones by 13% in the median and were mostly too high, most of all in the magnets Fe and FeSn, at 1.7 and 2.6 times the measured."}, "notes": ["BoltzTraP2 interpolated the bands from 603 irreducible k-points. The sums over the Fermi surface are at 300 K, without spin–orbit coupling. The plasma frequency is Drude's, unscreened. All electrons are taken to have one mean free path λ, which isn't calculated. Correlations that make electrons heavier are left out.", "These are the figures of the magnetic order that is given, and can change much with that order.", "The remaining notes are on the crystal's structure and ground state.", "r²SCAN can give a metal moments that are too large, or that the real one lacks, and can choose the wrong order."], "values": {"plasma_frequency_eV": 2.37, "rms_fermi_velocity_1e5_m_per_s": 3.23, "resistivity_times_mean_free_path_1e-16_ohm_m2": 30.7, "lowest_plasma_frequency_eV": 1.67, "highest_plasma_frequency_eV": 3.02, "resistivity_times_mean_free_path_along_best_axis_1e-16_ohm_m2": 20.1, "resistivity_times_mean_free_path_along_worst_axis_1e-16_ohm_m2": 60.3}, "structure": {"cell": {"a": 6.061, "b": 11.749, "c": 3.621}, "sites": [["Th", "4g", 0.1245, 0.1506, 0], ["Cr", "4g", 0.1287, 0.4135, 0], ["B", "4h", 0.0247, 0.6872, 0.5], ["B", "4h", 0.1104, 0.5445, 0.5], ["B", "4h", 0.1425, 0.967, 0.5], ["B", "4h", 0.2217, 0.8174, 0.5]], "relaxed_in": "r²SCAN", "starting_structure": "a measured one from the Crystallography Open Database"}, "ground_state": {"method": "r²SCAN", "program": "dft", "energy_above_hull_meV_per_atom": 0, "magnetic_order": "antiferromagnetic"}, "notes_on_the_results": {"notes": ["The plasma frequency is 3.02 eV along c, 2.22 along a and 1.67 along b, with a root mean square of 2.37. On their own k-mesh, these sums have 0.22 states per eV and atom at the Fermi level.", "The resistivity times λ is 20.1 × 10⁻¹⁶ Ω m² along c, 32.0 along a and 60.3 along b, with a harmonic mean of 30.7.", "The remaining notes are on the crystal's structure and ground state.", "An estimate puts this formula's other structure higher. It rests on a stored DFT result in the DFT code's r²SCAN."]}, "run_times": {"this_property": ["r²SCAN single point with band energies, 5 runs (24 atoms, 324 k-points, spin-polarised): from 52 s (bands at 86 k-points) to 71 s (bands at 603 k-points) on 16 vCPUs, summing to 5.1 min.", "BoltzTraP2, band interpolation and Boltzmann transport, 3 runs (24 atoms): from 3 s (12 bands, 86 irreducible k-points) to 5 s (14 bands, 603 irreducible k-points) on 4 vCPUs (Intel Xeon), summing to 11 s.", "Together these used 83 vCPU-minutes."]}}